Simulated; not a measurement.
{"formula": "ZnAu2(CN)4", "space_group": "C2/c", "property": "surface energy and band edges", "of": {"face": "(0 0 1)", "terminations": ["Au, with half a plane of Au at 0.15 Å and 2 C at 1.73 Å beneath it as cut", "Au, with half a plane of Au at 0.15 Å and 2 C at 1.73 Å beneath it as cut"]}, "method": {"name": "r²SCAN on a slab", "program": "dft"}, "notes": ["The cut isn't flat, but goes round some atoms.", "The cut breaks 7.5 Au–C (1.97 Å) bonds per nm², for the two new faces together.", "The slab's two sides end in the same planes, but their atoms may lie differently, so its energy and stress are their means, and any pair of numbers has one for each.", "The slab is bare and stoichiometric. A learned potential (PET-OMat) chose its cut and starting positions, from which r²SCAN relaxed it, with its middle held.", "The values leave out spin–orbit coupling.", "The remaining notes are on the crystal's structure and ground state.", "A real form can lie above another if it is made at high pressure or temperature. DFT can also misrank two forms, as r²SCAN puts rutile above anatase, and hcp Co above bcc.", "The gap in r²SCAN is typically 20 to 30% too narrow, by our tests.", "With spin–orbit coupling a gap in r²SCAN is usually too narrow, so it needn't be nearer the real one than the gap without."], "caution": "Some of these results are doubtful; see the notes after them.", "values": {"mean_surface_energy_J_per_m2": null, "ionisation_energy_eV": null, "electron_affinity_eV": null}, "structure": {"cell": {"a": 9.993, "b": 10.683, "c": 15.686, "beta": 98.73}, "sites": [["Zn", "8f", 0.228, 0.4676, 0.2432], ["Au", "4a", 0, 0, 0], ["Au", "4c", 0.25, 0.25, 0], ["Au", "8f", 0.079, 0.3025, 0.5095], ["C", "8f", 0.0081, 0.3781, 0.0995], ["C", "8f", 0.0881, 0.0051, 0.3956], ["C", "8f", 0.1613, 0.2257, 0.6192], ["C", "8f", 0.2247, 0.3428, 0.8898], ["N", "8f", 0.0685, 0.4202, 0.1618], ["N", "8f", 0.1428, 0.0042, 0.3357], ["N", "8f", 0.2069, 0.1722, 0.681], ["N", "8f", 0.2131, 0.4003, 0.8266]], "relaxed_in": "r²SCAN", "starting_structure": "a measured one from the Crystallography Open Database", "slab": {"atoms": 88, "thickness_A": 31.0, "surface_cell": {"a": 7.31, "b": 7.31, "gamma": 93.8}}}, "ground_state": {"method": "r²SCAN", "program": "dft", "energy_above_hull_meV_per_atom": 281, "magnetic_order": "none"}, "notes_on_the_results": {"notes": ["More than 3.5 Å below the face, neighbouring atoms move 0.6 Å against each other as the slab relaxes, so it may no longer be a piece of this crystal. So its figures are unreliable, and none is given as a value.", "The remaining notes are on the crystal's structure and ground state.", "Another structure of this formula, one from the Materials Project in space group P6_422, lies 8 meV per atom below the crystal.", "The ground state's band edges weren't searched for again with spin–orbit coupling, so its gap with that may be too wide."], "on_the_method": {"known_error": "None applies, since it gives no value."}}, "run_times": {"this_property": ["The learned potential PET-OMat, first guess at the structure, which DFT may not use (44 atoms): 16 s on 4 vCPUs (AMD EPYC).", "The learned potential PET-OMat, screening and relaxations of candidate slabs, 7 runs: from 7 s (at most 128 atoms) to 16 min (at most 200 atoms, 9 faces) on 16 vCPUs, summing to 37 min.", "r²SCAN single point, 23 runs: from 14 s (44 atoms, 18 k-points) to 28 min (132 atoms, 32 k-points, cell with vacuum) on 16 vCPUs (Intel Xeon), summing to 2.4 h.", "r²SCAN relaxation in a fixed cell (88 atoms, 9 k-points, cell with vacuum, 29 steps): 7.0 min on 16 vCPUs (Intel Xeon).", "r²SCAN single point with band energies (44 atoms, 12 k-points, bands at 1 k-point): 21 s on 16 vCPUs (Intel Xeon).", "r²SCAN single point with band energies (44 atoms, 9 k-points, bands at 1 k-point): 29 s on 4 vCPUs (Intel Xeon).", "HSE06 single point with band energies (44 atoms, 9 k-points, bands at 2 k-points): 34 s on 32 vCPUs (Intel Xeon).", "Together these used 51 vCPU-hours.", "These runs were for 7 cuts of its faces together."]}}